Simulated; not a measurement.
{"formula": "SiO2", "space_group": "P6_222", "property": "dielectric response", "method": {"name": "r²SCAN perturbation theory, at 0 K", "program": "dft", "known_error": "In our tests against measurements, in r²SCAN, electronic permittivities of main-group and closed-shell compounds were typically 4% too high (65 crystals)."}, "notes": ["The indices and the reflectance, at normal incidence, hold well below the gap and above the vibrations, and the polarisability is by Clausius and Mossotti's relation. A single permittivity is a mean over directions, and the single index and the reflectance follow from the mean electronic permittivity. The principal indices are listed lowest first, and the birefringence is their spread.", "Tensors have x along a and y in the plane of a and b, and a Born tensor is that of the atom at its site's listed position, with a row for each direction of the field.", "The listed frequencies are harmonic, at Γ and transverse, with each degenerate set given once, and a negative one is imaginary. Stability away from Γ wasn't calculated.", "The remaining notes are on the crystal's structure and ground state.", "A real form can lie above another if it is made at high pressure or temperature. DFT can also misrank two forms, as r²SCAN puts rutile above anatase, and hcp Co above bcc.", "The gap in r²SCAN is typically 20 to 30% too narrow, by our tests."], "caution": "The crystal's structure or ground state is in some doubt; see the notes after the results.", "values": {"static_permittivity": null, "electronic_permittivity": 2.27, "ionic_permittivity": null, "refractive_index": 1.51, "principal_refractive_indices": [1.506, 1.506, 1.512], "birefringence": 0.006, "reflectance_below_the_gap": 0.041, "electronic_polarisability_Å3_per_formula_unit": 2.91, "static_permittivity_tensor": null, "electronic_permittivity_tensor": [[2.27, 0, 0], [0, 2.27, 0], [0, 0, 2.29]], "born_charges_e": [{"site": "Si", "mean": 3.42, "tensor": [[3.06, 0, 0], [0, 3.72, 0], [0, 0, 3.47]]}, {"site": "O", "mean": -1.71, "tensor": [[-2.34, 0, 0.88], [0, -1.06, 0], [0.88, 0, -1.74]]}], "infrared_active_frequencies_cm-1": [75, 411, 421, 782, 1101, 1105], "permittivity_that_each_adds": null, "other_optical_frequencies_cm-1": [-73, 245, 359, 396, 408, 440, 678, 777, 1125, 1206], "highest_polar_longitudinal_frequency_cm-1": 1269}, "measured": ["Measured on SiO2 (α-quartz, P3121): electronic permittivity 2.4.", "Measured on SiO2 (amorphous): electronic permittivity 2.15 (high-frequency dielectric constant).", "Measured on SiO2 (rutile (stishovite), P42/mnm): highest zone-centre phonon 967 cm⁻¹ (Raman scattering).", "Measured on SiO2 (P42/mnm): highest zone-centre phonon 966.2 cm⁻¹ (Raman).", "Measured: refractive index 1.54 (high (β) quartz, at 589 nm, mean over directions, high-temperature form).", "Measured: refractive index 1.54 (high (β) quartz, at 589 nm, mean index, high-temperature form).", "Measured: size of the birefringence 0.007 (β-quartz (high temperature), high-temperature phase).", "Measured: size of the birefringence 0.007 (high quartz, at 589 nm).", "Measured: size of the birefringence 0.0076 (high quartz (α-quartz in the source's naming), high-temperature phase, stable above 575 C)."], "structure": {"cell": {"a": 5.06, "c": 5.54}, "sites": [["Si", "3c", 0.5, 0, 0], ["O", "6j", 0.2083, 0.4166, 0.5]], "relaxed_in": "r²SCAN", "starting_structure": "a measured one from the Crystallography Open Database"}, "ground_state": {"method": "r²SCAN", "program": "dft", "energy_above_hull_meV_per_atom": 10, "magnetic_order": "none"}, "notes_on_the_results": {"notes": ["The static permittivity is too unsure to count as a result. A vibration at Γ is imaginary, at 73i cm⁻¹, so in r²SCAN the crystal would distort, unless zero-point motion or heat holds it. The ions' response holds only at a minimum. Moving the atoms along the vibration at 73i cm⁻¹ would lower the space group to P3_221. As calculated, the static permittivity would be 4.28 in the plane of a and b and 4.46 along c, with a mean of 4.34.", "The lowest optical vibration's kinetic energy is 90% O, and the highest one's 87% O and 13% Si.", "The remaining notes are on the crystal's structure and ground state.", "The crystal lies 10 meV per atom above another structure of this formula, a measured one (COD 9005017) in space group P3_221."]}, "run_times": {"this_property": ["r²SCAN DFPT Γ-point phonons, permittivity and Born charges with their ground state (9 atoms, 100 k-points): 1.9 min on 4 vCPUs (AMD EPYC)."]}}